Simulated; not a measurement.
{"film": "amorphous ZrSiO₄", "guest": "Hf", "charge": "+4", "method": "Plane-wave PAW DFT in our DFT code, at Γ, in fixed periodic cells with one added atom of the guest. Many starts were proposed by a learned potential, and r²SCAN found every structure here, with a cutoff of 330 eV, coarse grids and a held total spin. Energies are single points at those structures, with a free spin and the program's search for lower electronic states, in r²SCAN, r²SCAN+rVV10 and PBEsol at 570 eV, and in HSE06 and DD-PBE0 at 510 eV. (The cutoffs are smooth, and the program's warnings quote their upper ends, 10% higher.) Another method may prefer another site, spin or path than r²SCAN's. DD-PBE0 is PBE0 with 1/ε∞ of exact exchange, here 0.3. A full shell with a wide gap was tested for a magnetic state only in r²SCAN. There is no spin–orbit coupling, and no thermal or zero-point term. A cell's highest filled and lowest empty Kohn–Sham levels are given where they lie at the guest, shifted for its images, which can put them outside the gap.", "cells": "The film is modelled by 6 periodic cells, with no surface, which were chosen from 8 for a low energy, a wide gap and few dangling bonds. First the learned potential PET-MAD-S 1.6 quenched them from the melt at a median rate of about 70 K/ps, with springs to keep hot anions from pairing. r²SCAN, in an earlier build of our DFT code, then aged each by keeping whichever of over 100 local disturbances lowered it, and r²SCAN+rVV10 relaxed it to zero stress. This record uses 2 of them.", "check_against_measurements": "This film and charge haven't been checked. In the method's main check, which it missed, singly charged ions' barriers in SiO₂ and As₂Se₃ were about a quarter too low. Six looser comparisons were from 56% too low to 31% too high, and four disputed or doubtful measurements were missed by factors of 2 to 9.", "known_errors": "Cells' barriers scatter by a median 21% of their mean. A missed chain leaves a barrier too high, and a missed site too low. Searched twice as hard from another seed, 11 barriers under 2.8 eV moved by a mean of 7% (37% at worst). Higher ones are usually too high: 11 moved by a mean of 12% (39% at worst), mostly downwards. The RPA, at r²SCAN's structures, differed from 113 full shells' barriers by a mean of 4%, and VASP's r²SCAN from 14 barriers by 1%. In cells four times as large, 9 barriers at charge +1 moved by a mean of 1.4%, and 3 other saddles weren't found again. Real films have rarer and deeper traps, and other defects, than a few small cells do.", "film_alone": {"atoms_in_a_cell": {"O": 72, "Si": 18, "Zr": 18}, "density_g_per_cm3": 3.84, "r²SCAN_permittivity_at_Γ_as_a_median_of_three_cells": {"static": 10.43, "optical": 3.29}, "gap_at_Γ_eV": {"r²SCAN": 4.34, "r²SCAN+rVV10": 4.32, "PBEsol": 3.81, "HSE06": 5.51, "DD-PBE0": 6.78}}, "definitions": "A cell's barrier is the highest top on the lowest chain of hops found that takes the guest from its lowest site to a site at least 10 Å away, and counts from the lowest site. The search, in r²SCAN, pulled the guest from the low sites in many directions, ran elastic bands between some of them, converged the saddles that mattered, and relaxed to both sides of each. The other methods were run only at the first site and r²SCAN's one or two highest tops, so they can miss their own highest. It's that atom's own barrier, with no field and no other defect. The charge is the whole cell's, and the barrier has no correction for its images. The film's strain energy is that of its atoms as they stand, with the guest taken away, over the untouched film. Its lasting change compares the last site with the first, each emptied and relaxed. Two of the film's atoms count as bonded up to 0.33 Å over their covalent radii's sum, unless both are Si, Ge, B or P and they share two or more N, O or C neighbours. A bond is listed as broken or made only if their distance also changes by over 0.5 Å, and a metal's contacts with metals, Si or Ge aren't listed.", "this_charge's_mean_energy_over_the_stablest_at_mid-gap_eV": {"r²SCAN": 0.0, "HSE06": 0.0}, "mean_barrier_eV": {"r²SCAN": 4.9, "r²SCAN+rVV10": 4.87, "PBEsol": 4.68, "HSE06": 5.03, "DD-PBE0": 5.12}, "methods_spread_percent_of_r²SCAN's": 9, "methods_agree_on_the_cells'_order": true, "rates": {"about": "log₁₀ of the rate a second of such a move, from each method's mean barrier, with an assumed prefactor of 10¹³ a second, no field, and the film and the charge unchanged. An error of 0.2 eV is 1.5 powers of ten at 400 °C.", "100 °C": {"r²SCAN": -53.2, "r²SCAN+rVV10": -52.8, "PBEsol": -50.2, "HSE06": -54.9, "DD-PBE0": -56.2, "r²SCAN's_slowest_and_fastest_cells": [-62.7, -43.6]}, "400 °C": {"r²SCAN": -23.7, "r²SCAN+rVV10": -23.5, "PBEsol": -22.0, "HSE06": -24.7, "DD-PBE0": -25.3, "r²SCAN's_slowest_and_fastest_cells": [-29.0, -18.4]}}, "by_cell": {"cell 1": {"search": "18 paths that a learned potential proposed, 797 pulls (103 of them drawing together atoms of the film that had lost a bond) and 15 bands met 506 sites and 102 converged saddles, in 41,918 force calls, of which the last 7,603 gained little or nothing. It had gone on from a lower site that was found after it first ended.", "barrier_eV": {"r²SCAN": 5.61, "r²SCAN+rVV10": 5.57, "PBEsol": 5.17, "HSE06": 5.7, "DD-PBE0": 5.78}, "r²SCAN": {"lowest_site": {"film's_bonds_changed": {"broken": {"Zr–O": 16, "Si–O": 1}, "made": {"Zr–O": 12, "Si–O": 2}}, "neighbours_Å": "O 1.94, O 1.99, O 2.15, O 2.16, O 2.28, O 2.31, O 2.48", "guest's_Bader_charge_e": 2.74, "cell's_moment_μB": 0, "film's_strain_energy_eV": 8.83, "atoms_within_3.6_Å_of_the_guest_xyz": "O 0.59 -1.04 -1.53; O 0.31 1.86 -0.64; O -1.99 0.61 -0.49; O 0.23 -1.51 1.52; O 1.84 0.20 1.33; O -0.94 1.26 1.70; O -1.60 -1.89 0.03; Si 1.40 -0.81 2.54; Zr -1.60 2.64 0.19; Si -1.03 -2.59 1.41; Zr -3.19 -0.92 -0.63; Si 0.38 -2.38 -2.37; Si -0.60 1.30 3.26"}, "highest_top": {"distance_from_the_lowest_site_Å": 1.8, "film's_bonds_changed_since_then": {"broken": {"Zr–O": 3}, "made": {"Zr–O": 4}}, "neighbours_Å": "O 2.00, O 2.06, O 2.09, O 2.14, O 2.27, O 2.47, O 2.58, O 2.71", "guest's_Bader_charge_e": 2.7, "cell's_moment_μB": 0, "film's_strain_energy_eV": 9.61, "atoms_within_3.6_Å_of_the_guest_xyz": "O -1.19 0.73 -1.43; O -0.12 1.92 0.74; O 1.57 -1.37 -0.11; O -0.60 -1.82 -0.96; O 1.39 0.23 1.78; O -0.36 -1.96 1.45; O 1.28 1.61 -1.56; Si 0.38 -2.58 0.12; O -2.10 0.31 1.69; Si 0.66 1.74 2.14; Si 2.75 -0.75 1.06; Zr -1.96 -0.95 -2.17; Zr -0.45 2.82 -1.18; O -2.99 -1.01 -0.37; O 0.03 -1.23 -3.34"}, "hops": [{"top_eV": 5.61, "neighbours_at_the_top_Å": "O 2.00, O 2.06, O 2.09, O 2.14, O 2.27, O 2.47, O 2.58, O 2.71", "next_site_eV": 2.54, "neighbours_there_Å": "O 2.01, O 2.04, O 2.05, O 2.10, O 2.13, O 2.17", "guest_moves_Å": 3.8, "film's_largest_move_Å": 1.8, "lesser_sites_passed": 2}, {"top_eV": 3.61, "top_is": "the highest point of a pull or a band, as no saddle converged", "neighbours_at_the_top_Å": "O 2.01, O 2.01, O 2.04, O 2.15, O 2.24, O 2.51, O 2.68, O 2.89", "next_site_eV": 1.54, "neighbours_there_Å": "O 1.94, O 1.95, O 2.10, O 2.12, O 2.18, O 2.42, O 2.84", "guest_moves_Å": 1.3, "film's_largest_move_Å": 2.1}, {"top_eV": 5.48, "neighbours_at_the_top_Å": "O 1.98, O 1.99, O 2.10, O 2.15, O 2.25, O 2.78", "next_site_eV": 2.64, "neighbours_there_Å": "O 1.97, O 2.06, O 2.09, O 2.16, O 2.24, O 2.44", "guest_moves_Å": 3.5, "film's_largest_move_Å": 1.6, "lesser_sites_passed": 2}, {"top_eV": 3.99, "neighbours_at_the_top_Å": "O 1.98, O 2.00, O 2.06, O 2.06, O 2.23, O 2.68", "next_site_eV": 2.86, "neighbours_there_Å": "O 1.96, O 2.04, O 2.05, O 2.09, O 2.10, O 2.72", "guest_moves_Å": 2.1, "film's_largest_move_Å": 2.0, "lesser_sites_passed": 1}, {"top_eV": 4.35, "top_is": "the highest point of a pull or a band, as no saddle converged", "neighbours_at_the_top_Å": "O 1.98, O 1.99, O 1.99, O 2.02, O 2.16, O 2.99", "next_site_eV": 2.09, "neighbours_there_Å": "O 1.95, O 2.02, O 2.03, O 2.05, O 2.07", "guest_moves_Å": 0.8, "film's_largest_move_Å": 1.7}, {"top_eV": 4.37, "neighbours_at_the_top_Å": "O 1.94, O 2.02, O 2.03, O 2.10, O 2.32", "next_site_eV": 2.52, "neighbours_there_Å": "O 1.93, O 2.06, O 2.13, O 2.14, O 2.22, O 2.46", "guest_moves_Å": 2.7, "film's_largest_move_Å": 2.5, "lesser_sites_passed": 1}], "film's_bonds_changed_at_the_end": {"broken": {"Zr–O": 5, "Si–O": 1}, "made": {"Zr–O": 7}}, "lasting_change_in_the_film_eV": 0.13}}, "cell 2": {"search": "5 paths that a learned potential proposed, 381 pulls (23 of them drawing together atoms of the film that had lost a bond) and 9 bands met 224 sites and 42 converged saddles, in 16,379 force calls, of which the last 7,555 gained little or nothing.", "barrier_eV": {"r²SCAN": 4.19, "r²SCAN+rVV10": 4.17, "PBEsol": 4.2, "HSE06": 4.36, "DD-PBE0": 4.47}, "r²SCAN": {"lowest_site": {"film's_bonds_changed": {"broken": {"Zr–O": 5, "Si–O": 2}, "made": {"Zr–O": 7, "Si–O": 3}}, "neighbours_Å": "O 1.85, O 1.96, O 2.11, O 2.20, O 2.48", "guest's_Bader_charge_e": 2.7, "cell's_moment_μB": 0, "film's_strain_energy_eV": 9.13, "atoms_within_3.6_Å_of_the_guest_xyz": "O 0.82 -1.51 0.69; O 0.40 1.44 1.26; O -1.63 -0.29 1.30; O -0.75 0.04 -2.07; O 1.42 1.21 -1.63; Si 0.34 1.06 -2.81; Zr -1.23 1.48 2.67; Si -2.31 -1.56 2.16; Si 1.78 -2.61 1.64"}, "highest_top": {"distance_from_the_lowest_site_Å": 7.7, "film's_bonds_changed_since_then": {"broken": {"Zr–O": 16, "Si–O": 3}, "made": {"Zr–O": 12, "Si–O": 2}}, "neighbours_Å": "O 1.93, O 2.02, O 2.10, O 2.14, O 2.14, O 2.36, O 2.95", "guest's_Bader_charge_e": 2.73, "cell's_moment_μB": 0, "film's_strain_energy_eV": 11.8, "atoms_within_3.6_Å_of_the_guest_xyz": "O 0.00 1.47 -1.25; O 0.10 -1.31 1.54; O -1.92 -0.86 -0.08; O -1.22 1.30 1.18; O 1.40 -1.30 -0.96; O 2.04 0.67 1.00; Si 1.16 -0.78 -2.53; O -0.36 -0.64 -2.85; Zr -1.87 -1.12 2.05; O 2.21 0.54 -2.46; Si -0.89 2.59 -1.96; Zr 2.17 -2.48 0.84; Si -2.47 2.28 0.54; Si -2.92 -1.22 -1.36; Si 2.39 0.17 2.56"}, "hops": [{"top_eV": 4.11, "top_is": "the highest point of a pull or a band, as no saddle converged", "neighbours_at_the_top_Å": "O 1.90, O 2.00, O 2.09, O 2.17, O 2.69", "next_site_eV": 1.58, "neighbours_there_Å": "O 1.96, O 1.98, O 2.06, O 2.09, O 2.23, O 2.28", "guest_moves_Å": 3.9, "film's_largest_move_Å": 4.4, "lesser_sites_passed": 4}, {"top_eV": 3.34, "neighbours_at_the_top_Å": "O 1.90, O 1.97, O 1.99, O 2.10, O 2.79", "next_site_eV": 1.24, "neighbours_there_Å": "O 1.89, O 1.94, O 2.08, O 2.14, O 2.36", "guest_moves_Å": 4.1, "film's_largest_move_Å": 2.5, "lesser_sites_passed": 3}, {"top_eV": 3.16, "neighbours_at_the_top_Å": "O 1.89, O 1.93, O 2.12, O 2.27", "next_site_eV": 0.43, "neighbours_there_Å": "O 1.97, O 1.98, O 2.12, O 2.16, O 2.17", "guest_moves_Å": 2.0, "film's_largest_move_Å": 2.7, "lesser_sites_passed": 5}, {"top_eV": 3.67, "neighbours_at_the_top_Å": "O 1.96, O 2.01, O 2.08, O 2.10, O 2.23, O 2.81", "next_site_eV": 1.35, "neighbours_there_Å": "O 1.92, O 1.99, O 2.08, O 2.11, O 2.16", "guest_moves_Å": 2.4, "film's_largest_move_Å": 1.6, "lesser_sites_passed": 3}, {"top_eV": 4.19, "neighbours_at_the_top_Å": "O 1.93, O 2.02, O 2.10, O 2.14, O 2.14, O 2.36, O 2.95", "next_site_eV": 0.62, "neighbours_there_Å": "O 1.98, O 2.06, O 2.06, O 2.07, O 2.12, O 2.18", "guest_moves_Å": 6.9, "film's_largest_move_Å": 2.2, "lesser_sites_passed": 5}, {"top_eV": 3.04, "neighbours_at_the_top_Å": "O 1.95, O 2.04, O 2.07, O 2.07, O 2.24, O 2.58, O 2.90", "next_site_eV": 3.04, "neighbours_there_Å": "O 1.95, O 2.05, O 2.07, O 2.08, O 2.24, O 2.57, O 2.90", "guest_moves_Å": 1.4, "film's_largest_move_Å": 0.9, "lesser_sites_passed": 1}], "film's_bonds_changed_at_the_end": {"broken": {"Zr–O": 21, "Si–O": 4}, "made": {"Zr–O": 16, "Si–O": 3}}, "lasting_change_in_the_film_eV": 0.44}}}, "run_times": ["further relaxations at one charge, in r²SCAN at the searches' cutoff, in our DFT code, 2 runs (109 atoms): 87 to 88 s each on one H100.", "a stretch of the search for hops, in r²SCAN at the searches' cutoff, in our DFT code, 6 runs (109 atoms): 325 to 1,743 s each on one H100.", "searches for saddles and their ends with a learned potential, and not DFT, 6 runs (109 atoms): 471 to 713 s each on one shared H100.", "saddles from proposed paths, in r²SCAN at the searches' cutoff, in our DFT code, 3 runs (109 atoms): 146 to 277 s each on one H100.", "bands that could complete a lower chain, in r²SCAN at the searches' cutoff, in our DFT code (109 atoms): 87 s on one H100.", "relaxations of the film with the guest taken out, in r²SCAN at the searches' cutoff, in our DFT code, 3 runs (108 atoms): 410 to 483 s each on 4 vCPUs (AMD EPYC 9755).", "single points in r²SCAN, with the search for lower states, in our DFT code, 9 runs (108 to 109 atoms): 178 to 950 s each on 8 vCPUs (AMD EPYC 9755).", "single points in r²SCAN, then r²SCAN+rVV10, then PBEsol, with the search for lower states, in our DFT code, 6 runs (109 atoms): 148 to 239 s each on 8 vCPUs (AMD EPYC 9755).", "single points in HSE06, then DD-PBE0, with the search for lower states, in our DFT code, 6 runs (109 atoms): 16 to 65 s each on one H100."]}